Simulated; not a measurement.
{"subject": "Segregation of Ag to the coincidence interface of Ru(0001) with N-terminated TiN(111)", "series": ["Guests at the coincidence interface of Ru(0001) with N-terminated TiN(111), in which the guest changes", "Ag at the interfaces of Ru (hcp), in which the other material or the faces that meet changes"], "method": "Plane-wave PAW r²SCAN, at a cutoff of 510 eV, with no spin–orbit coupling, zero-point energy or entropy. The periodic cell has 187 sites and one guest for every 1.01 nm² of the interface, 10.8 Å from its images. Its size is fixed, and its second interface, whose atoms are held, is 12.3 Å away across the Ru. The learned potential PET-MAD proposed forms at the interface from 27 starts. r²SCAN relaxed 7 of those forms, mostly the likeliest to be lowest. The perfect crystal, in a cell of 96 sites, was searched likewise. The starts had the guest both on sites and in holes, and an atom that it replaces goes to the perfect crystal. A guest beside a vacancy wasn't tried, and a large one may lie lower there. Nor was it tried on the sites of the TiN or inside that, where it may lie lower. Relaxations ran to 0.015 eV/Å, looser than the program's default, on 4 k-points with a Gaussian smearing of 0.25 eV. Each energy is a single point on 27 k-points, at a smearing of 0.15 eV, with a search for lower electronic states, extrapolated to no smearing. In those the program solves a few k-points and interpolates to the rest, which isn't its default, and the search's trials take a coarser mesh. The other cells' meshes are about as dense. The other methods are such single points on r²SCAN's lowest structures, scaled to their own volume of Ru: PBEsol (480 eV, lengths × 0.9954) and RPBE (480 eV, lengths × 1.0116). Neighbours are an element's atoms up to 1.25 times as far as its nearest. A segregation energy is a form's energy less that of the guest's lowest form in the perfect crystal, so a negative one means that the interface binds it. Whether the guest would dissolve or precipitate isn't tested.", "known_errors": "In our tests on 6 cases at interfaces, twice the area moved the lowest segregation energy by 0.04 eV on average (8% of the mean size, and at most 0.11 eV), and the change in the work of separation by 0.07 eV on average (8% of the mean size, and at most 0.18 eV). Harder searches on other potentials found a form over 0.05 eV lower, in the bulk or at the interface, in none of 20 random cases, and on the faces in 4 of 20. None of those tests had a compound wire or SiO2. ", "lab_check": "Too few measurements could be compared to pass or fail our segregation energies at interfaces. Against the only one, a loosely measured enthalpy at Al's interface with Al₂O₃, r²SCAN bound the guest too weakly, by 57% of the measured size.", "clean_interface": {"method": "r²SCAN", "surface_cells_of_wire_and_partner": [16, 13], "angle_between_their_shortest_lattice_vectors_deg": 13.9, "wire_strain_percent": 0, "partner_principal_strains_percent": [0.3, 0.3], "wire_thickness_A": 12.3, "partner_thickness_A": 8.9, "wire_atoms_in_a_full_layer": 16, "wire_atoms_added_at_the_interface": 0, "wires_outer_layers": [{"atoms": 16, "spacing_from_the_partners_first_layer_A": 1.81}], "pairs_across_the_interface": {"Ru-N": {"shortest_A": 2.0, "within_2.6_A": {"pairs_per_nm2": 23.7, "mean_A": 2.21}}, "Ru-Ti": {"shortest_A": 2.84, "within_3.67_A": {"pairs_per_nm2": 36.5, "mean_A": 3.27}}}, "work_of_separation_J_m2": 2.63, "work_of_parting_one_layer_within_the_wire_J_m2": 5.77, "found_by": "learned potentials' searches over translations and the number of the wire's atoms, with the lowest forms relaxed in r²SCAN. The orientation and termination were chosen, and the interface was kept sharp."}, "in_the_perfect_crystal": [{"form": "in place of Ru", "r²SCAN": {"site_without_the_guest": {"neighbours": "12 Ru at a mean 2.67 Å", "Voronoi_volume_A3": 13.5}, "guest_to_neighbours_A": {"Ru": [2.69, 2.69, 2.69, 2.69, 2.7, 2.7, 2.74, 2.74, 2.74, 2.74, 2.74, 2.74]}, "guest_Voronoi_volume_A3": 14.2, "largest_move_of_the_host_A": 0.06, "guest_Bader_charge_e": -0.11}}], "at_the_interface": [{"form": "in place of Ru, 0.8 Å from the plane", "such_places_per_nm2": 2.96, "r²SCAN": {"site_without_the_guest": {"neighbours": "2 N at a mean 2.23 Å, 9 Ru at a mean 2.70 Å and 3 Ti at a mean 3.26 Å", "Voronoi_volume_A3": 12.6}, "guest_to_neighbours_A": {"N": [2.38, 2.38, 2.77], "Ru": [2.68, 2.69, 2.71, 2.72, 2.75, 2.78, 2.8, 2.81, 2.82], "Ti": [3.02, 3.37, 3.38]}, "guest_Voronoi_volume_A3": 13.6, "largest_move_of_the_host_A": 0.18, "guest_Bader_charge_e": 0.18}}, {"form": "in place of Ru, 0.9 Å from the plane (the tightest site)", "such_places_per_nm2": 0.99, "r²SCAN": {"site_without_the_guest": {"neighbours": "3 N at a mean 2.43 Å, 9 Ru at a mean 2.67 Å and 1 Ti at a mean 2.84 Å", "Voronoi_volume_A3": 12.4}, "guest_to_neighbours_A": {"N": [2.44, 2.44, 2.44], "Ru": [2.71, 2.71, 2.71, 2.71, 2.72, 2.72, 2.8, 2.8, 2.8], "Ti": [2.78]}, "guest_Voronoi_volume_A3": 13.2, "largest_move_of_the_host_A": 0.07, "guest_Bader_charge_e": 0.2}}, {"form": "in place of Ru, 0.9 Å from the plane", "such_places_per_nm2": 2.96, "r²SCAN": {"site_without_the_guest": {"neighbours": "1 N at a mean 2.10 Å and 9 Ru at a mean 2.66 Å", "Voronoi_volume_A3": 12.7}, "guest_to_neighbours_A": {"N": [2.17, 2.61], "Ru": [2.68, 2.68, 2.69, 2.71, 2.76, 2.76, 2.79, 2.79, 2.81], "Ti": [2.88, 3.56]}, "guest_Voronoi_volume_A3": 13.5, "largest_move_of_the_host_A": 0.12, "guest_Bader_charge_e": 0.16}}, {"form": "in place of Ru, 0.9 Å from the plane", "such_places_per_nm2": 2.96, "r²SCAN": {"site_without_the_guest": {"neighbours": "1 N at a mean 2.03 Å and 9 Ru at a mean 2.67 Å", "Voronoi_volume_A3": 12.9}, "guest_to_neighbours_A": {"N": [2.12], "Ru": [2.69, 2.69, 2.7, 2.72, 2.76, 2.76, 2.77, 2.82, 2.85]}, "guest_Voronoi_volume_A3": 13.8, "largest_move_of_the_host_A": 0.19, "guest_Bader_charge_e": 0.14}}, {"form": "in place of Ru, 0.9 Å from the plane", "such_places_per_nm2": 2.96, "r²SCAN": {"site_without_the_guest": {"neighbours": "2 N at a mean 2.34 Å and 9 Ru at a mean 2.66 Å", "Voronoi_volume_A3": 12.6}, "guest_to_neighbours_A": {"N": [2.2, 2.52], "Ru": [2.68, 2.7, 2.7, 2.71, 2.71, 2.73, 2.78, 2.8, 2.86], "Ti": [2.88]}, "guest_Voronoi_volume_A3": 13.5, "largest_move_of_the_host_A": 0.13, "guest_Bader_charge_e": 0.17}}, {"form": "in place of Ru, 2.9 Å from the plane (the roomiest site)", "such_places_per_nm2": 0.99, "r²SCAN": {"site_without_the_guest": {"neighbours": "12 Ru at a mean 2.68 Å and 1 N at a mean 3.62 Å", "Voronoi_volume_A3": 13.6}, "guest_to_neighbours_A": {"Ru": [2.71, 2.71, 2.71, 2.72, 2.72, 2.72, 2.77, 2.77, 2.78, 2.78, 2.78, 2.78], "N": [3.52]}, "guest_Voronoi_volume_A3": 14.7, "largest_move_of_the_host_A": 0.2, "guest_Bader_charge_e": -0.13}}], "cohesion": {"method": "The cell is parted between its two materials by 13 Å of vacuum, with a dipole correction, and relaxed. The change in the work of separation is the guest's energy on the faces less that in its lowest form at the interface (Rice and Wang's measure), so a positive one strengthens it and a negative one embrittles it. This is ideal brittle parting, with no plasticity, and it matters only as far as the guest gathers there. r²SCAN relaxed 6 forms on the faces, all but one from the potential. The two materials stay joined at the cell's second interface.", "lab_check": "This sort missed its lab check, of the sign of a guest's effect on adhesion. With the guest in the lowest form that counted on either face, r²SCAN (in some cases r²SCAN+rVV10) had the right sign in 12 of 13 cases where it lowers a measured adhesion, and in 6 of 11 where it raises one (3 of 11 before we found values on oxides' faces unsound, and stopped counting them). With the guest kept on the wire's face those were 9 of 13 and 9 of 11. Most of the measurements are loose, and a bare face can be far more reactive than a real one.", "with_the_guest_on_the_face_of_the_wire": {"form": "added, 2.2 Å beyond the outermost plane of the face of Ru", "r²SCAN": {"guest_to_neighbours_A": {"Ru": [2.75, 2.75, 2.75]}, "largest_move_of_the_host_A": 0.03, "guest_Bader_charge_e": 0.04, "change_in_work_function_eV": -0.49, "segregation_energy_eV": -1.91}, "change_in_work_of_separation_eV_per_guest": {"r²SCAN": -1.02, "PBEsol": -1.05, "RPBE": -1.29}, "at_this_coverage": {"r²SCAN": {"J_m2": -0.16, "percent_of_the_clean_work": -6.1}}, "agreement": "The methods agree on the sign. In r²SCAN, PBEsol and RPBE it lowers the work of separation of the interface. They span 0.27 eV, or 21% of the largest."}, "with_the_guest_on_the_face_of_the_other_material": {"form": "added, 1.6 Å beyond the outermost plane of the face of TiN", "r²SCAN": {"guest_to_neighbours_A": {"N": [2.36, 2.36, 2.36], "Ti": [3.02, 3.02, 3.02]}, "largest_move_of_the_host_A": 0.06, "guest_Bader_charge_e": 0.69, "change_in_work_function_eV": -1.34, "segregation_energy_eV": -1.62}, "change_in_work_of_separation_eV_per_guest": {"r²SCAN": -0.72, "PBEsol": -0.8, "RPBE": -0.81}, "at_this_coverage": {"r²SCAN": {"J_m2": -0.11, "percent_of_the_clean_work": -4.3}}, "agreement": "The methods agree on the sign. In r²SCAN, PBEsol and RPBE it lowers the work of this parting, which isn't the easiest. They span 0.09 eV, or 11% of the largest."}}, "structure": {"about": "The lowest form at the interface, relaxed in r²SCAN, in Å, from the guest outwards. The interface is normal to z.", "cell": [[10.817, 0.0, 0.0], [-5.409, 9.368, 0.0], [0.0, 0.0, 21.232]], "atoms": "Ag 0.00 0.00 0.00; N -0.89 -1.33 1.76; N -0.02 1.70 1.66; Ru -1.34 -0.78 -2.19; Ru 0.03 1.59 -2.17; Ru 1.39 -0.76 -2.20; Ru -1.36 -2.36 -0.01; Ru 2.75 -0.08 -0.08; N 2.05 -0.56 1.77; Ru -2.78 0.09 -0.06; Ru -1.32 2.48 0.05; Ru 1.48 2.38 0.04; Ru 1.42 -2.44 -0.07; Ti -1.28 0.38 2.71; Ti 0.81 -1.75 2.77; Ti 1.62 1.16 2.72; N -2.97 0.87 1.78; Ru -2.64 1.58 -2.13; Ru 0.02 -3.10 -2.11; Ru 2.72 1.57 -2.11; N 1.19 -3.45 1.72; N 0.38 -0.06 4.04; N 2.88 2.36 1.69; Ru 0.02 0.02 -4.27; Ti -2.10 -2.51 2.80; Ti -0.51 3.31 2.74; Ru -4.00 -2.27 -0.12; Ru -2.68 -3.10 -2.16; Ru -1.31 3.91 -2.13; Ru -4.03 -0.76 -2.18; N -2.15 3.77 1.71; Ru 1.39 3.90 -2.15; N -3.78 -2.03 1.86; Ru 2.74 -3.10 -2.17; Ru 0.04 -4.68 -0.06; Ru 4.09 -0.77 -2.18; Ru -4.05 2.39 -0.09; Ti 3.72 -0.99 2.73; Ru 4.11 -2.38 -0.12; N -1.69 -4.14 1.69; N -1.69 2.09 4.04; N -2.53 -0.79 4.08; N 0.76 4.52 1.82; Ti -4.19 -0.34 2.73; N -0.45 -2.96 4.06; Ru -1.33 -2.33 -4.27; Ru -1.33 2.37 -4.27; Ru -2.69 0.03 -4.29; Ru 1.37 -2.33 -4.29; Ti -3.40 2.55 2.77; N 1.22 2.81 4.05; Ru 1.38 2.36 -4.28; Ru 2.73 0.02 -4.29; N 4.09 -2.69 1.86; N 2.46 -2.24 4.08; N 3.29 0.65 4.06; N 4.98 0.19 1.84; Ru -2.61 -4.64 -0.11; Ru 5.38 0.02 -0.13; Ti -0.03 -4.64 2.80; Ru 2.78 -4.68 -0.11; Ti 2.44 4.05 2.75; Ti -0.03 1.61 5.23; Ti -0.86 -1.29 5.26; Ti 2.84 -3.91 2.76; Ti 2.05 -0.56 5.26; Ru -5.37 1.58 -2.16; Ru -4.03 3.93 -2.14; Ti -2.94 0.90 5.26; N -5.06 3.07 1.66; N -4.62 1.37 4.07; Ru 0.02 -4.66 -4.26; Ru -4.03 2.36 -4.26; Ru -4.04 -2.31 -4.29; Ru 4.08 -2.33 -4.29; Ti 1.20 -3.45 5.26; Ti 2.91 2.33 5.26; N -1.28 0.40 6.44; Ru -1.34 -0.76 -6.42; Ru 0.01 1.59 -6.42; Ru 1.36 -0.75 -6.43; Ru 5.45 -3.11 -2.18; N 1.64 1.12 6.43; N 0.82 -1.76 6.46; Ti -3.77 -1.99 5.30; Ti -2.13 3.78 5.26; Ru -2.68 -4.66 -4.27; Ru 2.73 -4.66 -4.27; Ru -5.39 0.02 -4.28; Ti -1.67 -4.18 5.27; N 5.38 -1.51 4.12; Ti 0.82 4.49 5.27; N -3.77 4.25 4.05; Ti 5.75 -3.18 2.73; Ti -6.28 1.88 2.78; Ru -6.74 2.34 -0.06; Ru -2.69 1.58 -6.41; Ru 0.01 -3.10 -6.43; Ru 2.71 1.60 -6.41; N -0.44 3.29 6.44; Ru 5.55 -4.66 -0.10; Ti 4.13 -2.72 5.30; N -2.10 -2.48 6.48; Ti 4.96 0.17 5.29; N 4.54 -4.39 4.09; N 3.73 -1.04 6.51; Ru -4.05 -0.76 -6.42; Ru -2.70 -3.11 -6.44; Ru 2.71 -3.09 -6.44; Ru 4.07 -0.75 -6.42; Ru -1.35 3.92 -6.42; Ru 1.36 3.93 -6.43; N -3.36 2.56 6.46; N -4.19 -0.33 6.51; Ti 0.38 -0.10 7.79; Ti -5.02 3.07 5.26; N -0.02 -4.64 6.49; N 2.48 4.01 6.46; Ru -6.72 3.91 -2.14; N 2.89 -3.92 6.48; Ti -1.67 2.11 7.79; Ti -2.52 -0.76 7.83; Ti -0.41 -2.97 7.75; Ru -6.74 2.36 -4.25; Ru 5.43 -4.66 -4.28; Ti 1.26 2.78 7.79; Ti 2.47 -2.29 7.75; Ti 3.29 0.60 7.83; Ru 0.00 0.04 -8.52; Ru -5.39 1.59 -6.44; Ru -4.05 3.93 -6.44; N -6.70 3.53 4.05; N -0.01 1.60 8.66; N -0.86 -1.29 8.72; Ru 5.41 -3.10 -6.43; Ru -1.35 2.37 -8.53; Ru 1.34 2.38 -8.53; Ru -2.71 0.01 -8.54; Ru 2.72 0.04 -8.54; N 2.02 -0.60 8.72; Ru -1.36 -2.32 -8.56; Ru 1.35 -2.31 -8.57; Ti -4.61 1.39 7.75; N -6.26 1.84 6.48; N -2.93 0.94 8.72; N 7.46 -3.68 4.09; N 5.80 -3.19 6.51; N 2.91 2.31 8.72; Ti -3.76 4.23 7.75; N 1.24 -3.46 8.87; Ti 5.40 -1.53 7.88; N -2.09 3.77 8.72; Ru 0.00 -4.65 -8.57; Ru 4.05 -2.30 -8.57; Ru -4.07 -2.32 -8.57; Ru -4.06 2.37 -8.57; N 0.88 4.45 8.72; N -3.70 -2.03 8.87; N -1.66 -4.16 8.87; Ru 2.70 -4.64 -8.56; Ti 4.61 -4.42 7.83; Ru -2.71 -4.65 -8.57; Ru -6.75 3.93 -6.44; Ru -5.40 0.03 -8.57; N 4.10 -2.76 8.87; N 4.98 0.21 8.87; N -5.02 3.05 8.87; Ru 1.42 -0.69 -10.59; Ru -0.01 1.60 -10.58; Ru -1.29 -0.80 -10.60; Ti -6.67 3.53 7.75; Ru -2.70 1.50 -10.59; Ru 0.03 -3.10 10.61; Ru 2.70 1.69 -10.60; Ru 5.39 -4.64 -8.54; Ru -6.75 2.37 -8.56; Ru 2.66 -3.06 10.53; Ru -2.72 -3.13 10.53; Ru -4.00 -0.82 10.59; Ru 4.07 -0.65 10.59; Ru 1.25 3.97 -10.59; Ru -1.45 3.90 -10.60; Ti 7.52 -3.68 7.75; Ru -5.38 1.62 10.53; Ru -4.10 3.91 10.61; Ru 5.30 -3.11 10.59; Ru -6.78 3.98 10.61"}, "run_times": ["relaxations with the learned potential PET-MAD, which propose the guest's sites, 3 runs (96 to 187 atoms): 204 to 348 s each on 16 vCPUs (AMD EPYC, Intel Xeon).", "r²SCAN relaxation, 4 runs (96 to 97 atoms): 80 to 2,133 s each on 8 vCPUs (AMD EPYC, Intel Xeon).", "r²SCAN single point, with a search for lower electronic states, in the DFT code, 2 runs (96 atoms): 664 to 1,054 s each on 8 vCPUs (AMD EPYC).", "PBEsol stresses of the perfect crystal, for its lattice, in the DFT code (2 atoms): 13 s on 16 vCPUs (AMD EPYC).", "PBEsol single point, with a search for lower electronic states, in the DFT code, 2 runs (96 atoms): 578 to 582 s each on 8 vCPUs (AMD EPYC).", "RPBE stresses of the perfect crystal, for its lattice, in the DFT code (2 atoms): 13 s on 16 vCPUs (AMD EPYC).", "RPBE single point, with a search for lower electronic states, in the DFT code, 2 runs (96 atoms): 476 to 588 s each on 8 vCPUs (AMD EPYC).", "r²SCAN relaxation, 12 runs (187 to 188 atoms): 220 to 832 s each on 16 vCPUs (AMD EPYC, Intel Xeon, Intel Xeon 6975P-C).", "r²SCAN single point, with a search for lower electronic states, in the DFT code, 7 runs (187 atoms): 1,151 to 2,768 s each on 16 vCPUs (AMD EPYC, Intel Xeon, Intel Xeon 6975P-C).", "PBEsol single point, with a search for lower electronic states, in the DFT code, 4 runs (187 to 188 atoms): 35 to 56 s each on one H100.", "PBEsol single point, with a search for lower electronic states, in the DFT code, 2 runs (187 atoms): 38 to 45 s each on one H200.", "RPBE single point, with a search for lower electronic states, in the DFT code, 4 runs (187 to 188 atoms): 37 to 50 s each on one H100.", "RPBE single point, with a search for lower electronic states, in the DFT code, 2 runs (187 atoms): 40 s each on one H200.", "r²SCAN relaxation (187 atoms): 22 s on one H200.", "r²SCAN relaxation, 5 runs (187 to 188 atoms): 19 to 59 s each on one H100.", "r²SCAN single point, with a search for lower electronic states, in the DFT code (187 atoms): 84 s on one H200.", "r²SCAN single point, with a search for lower electronic states, in the DFT code, 4 runs (187 to 188 atoms): 82 to 97 s each on one H100."]}